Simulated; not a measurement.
{"formula": "SrB6", "space_group": "Pm-3m", "property": "relaxed structure and ground state", "method": {"name": "r²SCAN-L", "program": "VASP 6.6.1", "in_general": "The crystal is relaxed with density functional theory in VASP, a plane-wave PAW code, using r²SCAN-L, a meta-GGA functional that takes the density's Laplacian in place of the orbitals' kinetic energy, with spin. DFT starts from a learned potential's guess (PET-MAD or PET-OMat) where that lies near the starting structure, and from the starting structure too where the guess goes far. A few collinear magnetic orders are tried wherever a moment survives, and the relaxation keeps the starting symmetry unless such an order lowers it. All this is at 0 K, for perfectly ordered crystals, without zero-point energy, spin–orbit coupling, a Hubbard U or long-range dispersion forces. VASP gives the energies, forces and stresses, and our own optimiser moves the atoms and the cell, with the stress corrected for the finite cutoff. With moments it converges badly in VASP at these settings. In our tests on 16 small magnets a tenth of its runs failed, and only four crystals had a result after four or more hours on 16 CPUs. Four elements that it doesn't take here converged in it to energies that seem too low by over 0.1 eV per atom, and a compound could do the same.", "caveats": ["In our tests this functional took one or more elements, which it isn't run on, to energies that seem too low by over 0.1 eV per atom. A compound could do the same."]}, "structure": {"cell": {"a": 4.185}, "sites": [["Sr", "1a", 0, 0, 0], ["B", "6f", 0.2028, 0.5, 0.5]], "relaxed_in": "r²SCAN-L", "starting_structure": "a measured one from the Crystallography Open Database", "before_relaxation": {"space_group": "Pm-3m", "cell": {"a": 4.19}, "sites": [["Sr", "1a", 0, 0, 0], ["B", "6f", 0.207, 0.5, 0.5]]}}, "values": {"volume_Å3_per_atom": 10.47, "density_g_per_cm3": 3.46, "formation_energy_eV_per_atom": -0.507, "band_gap_eV": 0.0, "magnetic_order": "none"}, "measured": ["Measured at an unlisted temperature: a = 4.190 Å (Wyckoff, The Structure of Crystals, supplement to the second edition, 1935; COD 5910016). Cells that old were often given in kX units, and so may be 0.2% too short. The relaxed volume is 0.4% smaller. In the measured cell, the relaxed fractional coordinates put every atom within 0.02 Å of its measured place."], "notes_on_the_results": {"notes": ["Relaxed SrB₆: space group Pm-3m, 7 atoms in the primitive cell, 10.47 Å³ per atom, 3.46 g/cm³", "Neighbours: Sr has 24 B at 3.08 Å. B has 5 B (1 at 1.70 and 4 at 1.76 Å) and 4 Sr at 3.08 Å.", "Formation energy: −0.507 eV per atom, from fcc Sr (space group Fm-3m) and α-rhombohedral B (space group R-3m).", "Magnetism: no moments survive from a start with parallel spins.", "Band gap (r²SCAN-L): none, or under 0.05 eV, as the valence and conduction bands touch or nearly do. The density of states at the Fermi level, averaged over about 0.1 eV, is under 0.02 per eV per atom."]}, "run_times": {"this_calculation": ["The learned potential PET-MAD, first guess at the structure, which DFT may not use (7 atoms): 11 s on 4 vCPUs (Intel Xeon).", "VASP, r²SCAN-L single point, 2 runs (7 atoms): 62 s (686 k-points) and 65 s (54 k-points, spin-polarised, light settings) on 4 vCPUs.", "The learned potential PET-OMat, finite-difference Hessian to precondition DFT's relaxation, 2 runs (7 atoms): 10 s each on 4 vCPUs (AMD EPYC).", "VASP, r²SCAN-L relaxation, 2 runs (7 atoms): 82 s (256 k-points, 3 steps) and 97 s (128 k-points, 4 steps) on 4 vCPUs.", "VASP, r²SCAN-L single point with band energies (7 atoms, 686 k-points, bands at 306 k-points): 2.5 min on 4 vCPUs (Intel Xeon).", "Together these used 33 vCPU-minutes."]}}